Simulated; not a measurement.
{"formula": "K2MoBr4Cl2", "space_group": "C2/m", "property": "electric field gradients and quadrupole couplings", "method": {"name": "r²SCAN+U+rVV10 (U = 2.7 eV on Mo)", "program": "dft", "known_error": "In our tests on 74 crystals, none a known magnet or with a U, 83 quadrupole couplings lay typically 10% from the measured ones, but small ones can be far off, and in four salts with nearly degenerate d orbitals Fe's Mössbauer splittings were mostly 1.6 to 3 times too large."}, "notes": ["The gradients are for atoms at rest. Vzz is the tensor's principal value of largest size. A coupling is the size of eQVzz/h, for the isotope's tabulated quadrupole moment Q (Stone, IAEA, INDC(NDS)-0833, 2021).", "The gradients are those of the magnetic state, whose order, uneven filling of the orbitals or slight distortion can give a site a gradient or an asymmetry that the structure's symmetry forbids. Where it makes a site's atoms differ, the largest is given. An NQR line leaves out the hyperfine field of that order, which would split it.", "The remaining notes are on the crystal's structure and ground state.", "r²SCAN+U+rVV10 can choose the wrong magnetic order, or give one to a crystal that really has none."], "caution": "The crystal's structure or ground state is in some doubt; see the notes after the results.", "structure": {"cell": {"a": 12.006, "b": 7.332, "c": 7.512, "beta": 127.92}, "sites": [["K", "4i", 0.2484, 0, 0.7237], ["Mo", "2a", 0, 0, 0], ["Br", "8j", 0.032, 0.2456, 0.7915], ["Cl", "4i", 0.2466, 0, 0.2967]], "relaxed_in": "r²SCAN+U+rVV10 (U = 2.7 eV on Mo)", "starting_structure": "a calculated one from the Alexandria database"}, "values": {"sites": {"K": {"Vzz_1e21_V_per_m2": -0.54, "asymmetry": 0.15, "isotope": "39K", "quadrupole_coupling_size_MHz": 0.782, "highest_NQR_line_MHz": 0.392}, "Mo": {"Vzz_1e21_V_per_m2": -13.1, "asymmetry": 0.56, "isotope": "95Mo", "quadrupole_coupling_size_MHz": 6.94, "highest_NQR_line_MHz": 1.98}, "Br": {"Vzz_1e21_V_per_m2": 24.9, "asymmetry": 0.09, "isotope": "79Br", "quadrupole_coupling_size_MHz": 186, "highest_NQR_line_MHz": 93.2}, "Cl": {"Vzz_1e21_V_per_m2": 10.3, "asymmetry": 0.61, "Vzz_axis": "towards a neighbouring Mo", "isotope": "35Cl", "quadrupole_coupling_size_MHz": 20.4, "highest_NQR_line_MHz": 10.8}}}, "ground_state": {"method": "r²SCAN+U+rVV10", "program": "dft", "energy_above_hull_meV_per_atom": 15, "magnetic_order": "antiferromagnetic"}, "notes_on_the_results": {"notes": ["By Löwdin's projections, Cl's p orbital along the axis of Vzz holds 1.69 electrons, and the two across it 1.88 each on average. These counts move charge from anions to cations, so they compare only between sites with like neighbours, and to about 0.03 electron. In our tests an imbalance of under 0.2 electron followed the gradient poorly.", "The remaining notes are on the crystal's structure and ground state.", "The electrons with a U may settle in several states, and this is the lowest that a search found in this cell.", "The gap in r²SCAN+U+rVV10 may be too narrow, but a U on Mo or W can also open a gap in a crystal that is really a metal."]}, "run_times": {"this_property": ["r²SCAN+U+rVV10 single point with electric field gradients (18 atoms, 72 k-points, spin-polarised): 37 s on 16 vCPUs (Intel Xeon).", "r²SCAN+U+rVV10 single point (18 atoms, 72 k-points, spin-polarised): 46 s on 16 vCPUs (Intel Xeon).", "Together these used 22 vCPU-minutes."]}}